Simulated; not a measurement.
{"formula": "CaCo3P2", "space_group": "C2/m", "property": "relaxed structure and formation energy", "method": {"name": "r²SCAN", "program": "dft", "known_error": "On magnetic metals in our tests, it missed measured formation enthalpies by 0.08 eV per atom and volumes by 2% on average. Its competing phases and elements may have used any of our builds. Put on one zero, their energies agreed within 0.13 meV per atom in nine of ten, but about one magnetic run in fifty ended in another state."}, "notes": ["A learned potential took the relaxation's first steps, and DFT finished it. No distortion of lower symmetry was looked for, except any that an order of spins or orbitals brings, so the crystal may be unstable against one.", "The hull is built from a list of measured and predicted phases of these elements, in the same method. Most of those were relaxed by a learned potential and then loosely by DFT, which in a few left the potential's cell as it was.", "In our tests the cohesive energies of 22 transition metals missed by 0.4 eV per atom on average, and a compound carries its elements' errors in proportion.", "The states at the Fermi level are averaged over about 0.1 eV.", "A label such as Co1 counts that element's sites, in the structure's order.", "The formation energy is relative to fcc Ca, ferromagnetic fcc Co (lower in r²SCAN than its usual form) and black P (measured enthalpies usually start from red P or else from white P, which lies higher).", "r²SCAN puts the magnetic metals Cr, Fe and Co too low in energy beside many of their compounds, so one that has been made can seem unstable, most of all where that element is among its competing phases. In our tests, the formation energies of CoSb, Co₂P, Zr₂Co, HfCo₂, FeGe, FeSi and Cr₃Si lay about 0.1 to 0.2 eV per atom above measured ones, but those of Pt's alloys with Cr or Fe (CrPt₃, FePt, FePt₃ and Fe₃Pt) lay about as far below.", "r²SCAN can give a metal moments that are too large, or that the real one lacks, and can choose the wrong order."], "values": {"formation_energy_eV_per_atom": -0.651, "energy_above_hull_meV_per_atom": 64, "cohesive_energy_eV_per_atom": 4.49, "band_gap_eV": 0.0, "states_at_fermi_level_per_eV_per_atom": 0.34, "unenhanced_sommerfeld_coefficient_mJ_per_K2_per_mol_of_atoms": 0.81, "density_g_per_cm3": 5.67, "volume_Å3_per_atom": 13.6, "magnetic_order": "ferromagnetic", "kind_of_order_is_decided_in_this_method": true, "net_moment_μB_per_formula_unit": 2.39, "dimensions_of_bonding": 3, "is_polar": false, "nearest_neighbours_Å": {"Co–P": 2.18, "Ca–P": 2.95}, "neighbours": {"Ca": "7 P (2 at 2.95, 2 at 3.00 and 3 at 3.01 Å) and 2 Co at 3.01 Å", "Co1": "3 P at 2.18 Å and 7 Co (1 at 2.45, 4 at 2.55 and 2 at 2.64 Å)", "Co2": "4 P (1 at 2.19, 1 at 2.22 and 2 at 2.37 Å) and 5 Co (1 at 2.41, 2 at 2.55 and 2 at 2.64 Å) [CoP₄ tetrahedron, angles 102 to 122°]", "Co3": "3 P (1 at 2.23 and 2 at 2.31 Å) and 6 Co (1 at 2.41, 1 at 2.54 and 4 at 2.55 Å) [1 more P at 2.92 Å]", "P1": "6 Co at 2.18 to 2.37 Å and 3 Ca (2 at 2.95 and 1 at 3.01 Å)", "P2": "4 Co (2 at 2.18, 1 at 2.22 and 1 at 2.23 Å), 1 P at 2.39 Å and 4 Ca (2 at 3.00 and 2 at 3.01 Å)"}, "shortest_distances_of_other_pairs_Å": {"Ca–Ca": 3.68}, "lowest_mixture_of_other_formulas": [{"formula": "CaCo2P2", "space_group": "I4/mmm", "share_of_atoms": 0.833, "formation_energy_eV_per_atom": -0.858, "structure_is_from": "the Materials Project"}, {"formula": "Co", "share_of_atoms": 0.167}], "energy_above_that_mixture_meV_per_atom": 64}, "structure": {"cell": {"a": 14.29, "b": 3.677, "c": 6.825, "beta": 114.44}, "sites": [["Ca", "4i", 0.1534, 0, 0.0628], ["Co", "4i", 0.0398, 0, 0.3722], ["Co", "4i", 0.3177, 0, 0.5668], ["Co", "4i", 0.4118, 0, 0.3448], ["P", "4i", 0.1866, 0, 0.6548], ["P", "4i", 0.4789, 0, 0.8116]], "relaxed_in": "r²SCAN", "before_relaxation": {"source": "a calculated one from the Alexandria database", "space_group": "C2/m", "cell": {"a": 14.185, "b": 3.684, "c": 6.91, "beta": 114.25}, "sites": [["Ca", "4i", 0.1545, 0, 0.0652], ["Co", "4i", 0.0407, 0, 0.3642], ["Co", "4i", 0.3181, 0, 0.5708], ["Co", "4i", 0.4065, 0, 0.3338], ["P", "4i", 0.1832, 0, 0.6535], ["P", "4i", 0.4814, 0, 0.8128]]}}, "notes_on_the_results": {"notes": ["Through its 7 P, Ca shares faces with 3 Ca, edges with 4 Ca and 8 Co, and corners with 18 Co. Through its 3 P, Co1 shares edges with 2 Ca and 2 Co, and corners with 7 Ca and 7 Co (Co–P–Co 69 to 115°). Through its 4 P, Co2 shares edges with 3 Ca and 5 Co, and corners with 7 Ca and 8 Co (Co–P–Co 102 to 140°). Through its 3 P, Co3 shares edges with 3 Ca and 1 Co, and corners with 4 Ca and 11 Co (Co–P–Co 69 to 140°).", "Another structure of this formula, one from Alexandria in space group C2/m too but with its atoms arranged differently, lies 17 meV per atom below the crystal. That structure has a formation energy of −0.668 eV per atom and 13.1 Å³ per atom, and is listed with 18 atoms in its primitive cell. On its own mesh of k-points, that structure's gap is zero in r²SCAN (a full calculation may find another magnetic order, and a gap that differs by about 1 eV)."]}, "run_times": {"relaxation_and_ground_state": ["The learned potential PET-OMat, first guess at the structure, which DFT may not use (12 atoms): 12 s on 4 vCPUs (AMD EPYC).", "r²SCAN single point, 2 runs (12 atoms): 23 s (60 k-points, spin-polarised) and 31 s (288 k-points, light settings) on 4 vCPUs (Intel Xeon).", "r²SCAN single point, 45 runs: from 14 s (12 atoms, 288 k-points, spin-polarised, light settings) to 3.0 min (48 atoms, 192 k-points, spin-polarised) on 16 vCPUs (Intel Xeon), summing to 41 min.", "r²SCAN relaxation, 7 runs: from 17 s (12 atoms, 240 k-points, 6 steps) to 3.0 min (24 atoms, 140 k-points, spin-polarised, 7 steps) on 16 vCPUs (Intel Xeon), summing to 11 min.", "r²SCAN single point (12 atoms, 288 k-points, spin-polarised, light settings): 8.1 min on 16 vCPUs (Intel Xeon).", "r²SCAN relaxation, with its SCF unconverged (12 atoms, 240 k-points, spin-polarised, 5 steps): 17 min on 16 vCPUs (Intel Xeon).", "r²SCAN relaxation (12 atoms, 240 k-points, spin-polarised, 7 steps): 15 min on 16 vCPUs (Intel Xeon).", "r²SCAN single point with band energies (12 atoms, 768 k-points, bands at 404 k-points, spin-polarised): 81 s on 16 vCPUs (Intel Xeon).", "Together these used 25 vCPU-hours."]}}